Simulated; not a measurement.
{"series": "Ions by the loss of Cl from SnFClₙ, in the gas", "what_changes": "the number of Cl ligands, n", "about": "These values are gathered from the members' own records, and the series may have further members that aren't given here. A pair of members is compared in the methods that have both. The methods disagree on it if two put it in opposite orders, each by more than any stated margin, and it's otherwise too close to tell if one is within that margin. Signs are counted likewise. A percentage is null where the mean size is within the margin. Agreement between methods doesn't show that they're right.", "quantities": [{"quantity": "the threshold at 0 K of dissociative attachment, with the electron on what is lost, in eV", "methods_and_checks": ["A threshold is the least energy that an electron has to bring for the parts at rest, with no barrier or resonance calculated, and a negative one means that the step gives out energy. Single points in PySCF, in a triple-zeta basis with diffuse functions (quadruple zeta for CCSD(T)), on ωB97X-D3(BJ) structures, with a shared spin–orbit shift and, unless the value is vertical, zero-point energy. A member may never have been made. Each ion has the lowest form that any start reached. Other isomers weren't searched for, and may lie lower. Thresholds of attachment aren't checked against measurements."], "members": [{"member": "e⁻ + SnFCl → SnF + Cl⁻", "ωB97M-V": 0.44, "PBE0-D3(BJ)": 0.51, "r²SCAN-D4": 0.52, "B2GP-PLYP-D3(BJ)": 0.51, "CCSD(T)": 0.5}, {"member": "e⁻ + SnFCl2 → SnFCl + Cl⁻", "ωB97M-V": -1.87, "PBE0-D3(BJ)": -1.72, "r²SCAN-D4": -1.66, "B2GP-PLYP-D3(BJ)": -1.89, "CCSD(T)": -1.88}, {"member": "e⁻ + SnFCl3 → SnFCl2 + Cl⁻", "ωB97M-V": -0.02, "PBE0-D3(BJ)": -0.03, "r²SCAN-D4": -0.09, "B2GP-PLYP-D3(BJ)": -0.01, "CCSD(T)": 0.09}], "agreement": {"margin": 0.05, "all methods": {"on_each_member's_sign": {"agree": 2, "disagree": 1}, "on_each_pair's_order": {"agree": 3, "disagree": 0}}, "PBE0-D3(BJ) against ωB97M-V": {"on_each_member's_sign": {"agree": 2, "disagree": 0, "too_close_to_tell": 1}, "on_each_pair's_order": {"agree": 3, "disagree": 0}, "mean_difference": 0.07, "mean_absolute_difference_as_percent_of_the_mean_size": 9.9, "mean_absolute_difference_in_changes_between_members_as_percent_of_their_mean_size": 6.9}, "r²SCAN-D4 against ωB97M-V": {"on_each_member's_sign": {"agree": 2, "disagree": 0, "too_close_to_tell": 1}, "on_each_pair's_order": {"agree": 3, "disagree": 0}, "mean_difference": 0.0733, "mean_absolute_difference_as_percent_of_the_mean_size": 15.5, "mean_absolute_difference_in_changes_between_members_as_percent_of_their_mean_size": 12.1}, "B2GP-PLYP-D3(BJ) against ωB97M-V": {"on_each_member's_sign": {"agree": 2, "disagree": 0, "too_close_to_tell": 1}, "on_each_pair's_order": {"agree": 3, "disagree": 0}, "mean_difference": 0.02, "mean_absolute_difference_as_percent_of_the_mean_size": 4.3, "mean_absolute_difference_in_changes_between_members_as_percent_of_their_mean_size": 3.9}, "CCSD(T) against ωB97M-V": {"on_each_member's_sign": {"agree": 2, "disagree": 0, "too_close_to_tell": 1}, "on_each_pair's_order": {"agree": 3, "disagree": 0}, "mean_difference": 0.0533, "mean_absolute_difference_as_percent_of_the_mean_size": 7.7, "mean_absolute_difference_in_changes_between_members_as_percent_of_their_mean_size": 5.2}}}, {"quantity": "the threshold at 0 K of dissociative ionisation, in eV", "methods_and_checks": ["A threshold is the least energy that an electron has to bring for the parts at rest, with no barrier or resonance calculated, and a negative one means that the step gives out energy. Single points in PySCF, in a triple-zeta basis with diffuse functions (quadruple zeta for CCSD(T)), on ωB97X-D3(BJ) structures, with a shared spin–orbit shift and, unless the value is vertical, zero-point energy. A member may never have been made. Each ion has the lowest form that any start reached. Other isomers weren't searched for, and may lie lower. The check that follows covers only the members that are marked as within it. On 16 measured thresholds of dissociative ionisation (of halomethanes, three hydrides and three carbonyls), ωB97M-V is off by a mean of 0.25 eV (2.1%), which passes the limit of 3% that was set beforehand, as do its trends."], "members": [{"member": "e⁻ + SnFCl → SnF⁺ + Cl + 2 e⁻", "ωB97M-V": 11.26, "PBE0-D3(BJ)": 11.31, "r²SCAN-D4": 11.43, "B2GP-PLYP-D3(BJ)": 11.23, "CCSD(T)": 11.26}, {"member": "e⁻ + SnFCl2 → SnFCl⁺ + Cl + 2 e⁻", "ωB97M-V": 12.14, "PBE0-D3(BJ)": 12.12, "r²SCAN-D4": 12.19, "B2GP-PLYP-D3(BJ)": 12.08, "CCSD(T)": 12.14}, {"member": "e⁻ + SnFCl3 → SnFCl2⁺ + Cl + 2 e⁻", "ωB97M-V": 12.61, "PBE0-D3(BJ)": 12.56, "r²SCAN-D4": 12.63, "B2GP-PLYP-D3(BJ)": 12.56, "CCSD(T)": 12.62}], "agreement": {"margin": 0.05, "all methods": {"on_each_member's_sign": {"agree": 3, "disagree": 0}, "on_each_pair's_order": {"agree": 3, "disagree": 0}}, "PBE0-D3(BJ) against ωB97M-V": {"on_each_member's_sign": {"agree": 3, "disagree": 0}, "on_each_pair's_order": {"agree": 3, "disagree": 0}, "mean_difference": -0.00667, "mean_absolute_difference_as_percent_of_the_mean_size": 0.3, "mean_absolute_difference_in_changes_between_members_as_percent_of_their_mean_size": 7.4}, "r²SCAN-D4 against ωB97M-V": {"on_each_member's_sign": {"agree": 3, "disagree": 0}, "on_each_pair's_order": {"agree": 3, "disagree": 0}, "mean_difference": 0.08, "mean_absolute_difference_as_percent_of_the_mean_size": 0.7, "mean_absolute_difference_in_changes_between_members_as_percent_of_their_mean_size": 11.1}, "B2GP-PLYP-D3(BJ) against ωB97M-V": {"on_each_member's_sign": {"agree": 3, "disagree": 0}, "on_each_pair's_order": {"agree": 3, "disagree": 0}, "mean_difference": -0.0467, "mean_absolute_difference_as_percent_of_the_mean_size": 0.4, "mean_absolute_difference_in_changes_between_members_as_percent_of_their_mean_size": 2.2}, "CCSD(T) against ωB97M-V": {"on_each_member's_sign": {"agree": 3, "disagree": 0}, "on_each_pair's_order": {"agree": 3, "disagree": 0}, "mean_difference": 0.00333, "mean_absolute_difference_as_percent_of_the_mean_size": 0.0, "mean_absolute_difference_in_changes_between_members_as_percent_of_their_mean_size": 0.7}}}, {"quantity": "the threshold at 0 K of dissociative attachment, with the electron on what remains, in eV", "methods_and_checks": ["A threshold is the least energy that an electron has to bring for the parts at rest, with no barrier or resonance calculated, and a negative one means that the step gives out energy. Single points in PySCF, in a triple-zeta basis with diffuse functions (quadruple zeta for CCSD(T)), on ωB97X-D3(BJ) structures, with a shared spin–orbit shift and, unless the value is vertical, zero-point energy. A member may never have been made. Each ion has the lowest form that any start reached. Other isomers weren't searched for, and may lie lower. Thresholds of attachment aren't checked against measurements."], "members": [{"member": "e⁻ + SnFCl → SnF⁻ + Cl", "ωB97M-V": 2.98, "PBE0-D3(BJ)": 2.87, "r²SCAN-D4": 2.87, "B2GP-PLYP-D3(BJ)": 2.97, "CCSD(T)": 2.9}, {"member": "e⁻ + SnFCl2 → SnFCl⁻ + Cl", "ωB97M-V": 0.37, "PBE0-D3(BJ)": 0.41, "r²SCAN-D4": 0.49, "B2GP-PLYP-D3(BJ)": 0.3, "CCSD(T)": 0.31}, {"member": "e⁻ + SnFCl3 → SnFCl2⁻ + Cl", "ωB97M-V": -0.54, "PBE0-D3(BJ)": -0.51, "r²SCAN-D4": -0.49, "B2GP-PLYP-D3(BJ)": -0.64, "CCSD(T)": -0.53}], "agreement": {"margin": 0.05, "all methods": {"on_each_member's_sign": {"agree": 3, "disagree": 0}, "on_each_pair's_order": {"agree": 3, "disagree": 0}}, "PBE0-D3(BJ) against ωB97M-V": {"on_each_member's_sign": {"agree": 3, "disagree": 0}, "on_each_pair's_order": {"agree": 3, "disagree": 0}, "mean_difference": -0.0133, "mean_absolute_difference_as_percent_of_the_mean_size": 4.6, "mean_absolute_difference_in_changes_between_members_as_percent_of_their_mean_size": 4.3}, "r²SCAN-D4 against ωB97M-V": {"on_each_member's_sign": {"agree": 3, "disagree": 0}, "on_each_pair's_order": {"agree": 3, "disagree": 0}, "mean_difference": 0.02, "mean_absolute_difference_as_percent_of_the_mean_size": 7.2, "mean_absolute_difference_in_changes_between_members_as_percent_of_their_mean_size": 6.5}, "B2GP-PLYP-D3(BJ) against ωB97M-V": {"on_each_member's_sign": {"agree": 3, "disagree": 0}, "on_each_pair's_order": {"agree": 3, "disagree": 0}, "mean_difference": -0.06, "mean_absolute_difference_as_percent_of_the_mean_size": 4.6, "mean_absolute_difference_in_changes_between_members_as_percent_of_their_mean_size": 2.6}, "CCSD(T) against ωB97M-V": {"on_each_member's_sign": {"agree": 3, "disagree": 0}, "on_each_pair's_order": {"agree": 3, "disagree": 0}, "mean_difference": -0.0433, "mean_absolute_difference_as_percent_of_the_mean_size": 3.9, "mean_absolute_difference_in_changes_between_members_as_percent_of_their_mean_size": 2.6}}}]}